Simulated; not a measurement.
{"formula": "Y4RuPd2", "space_group": "R-3m", "property": "optical response and colour of a metal", "method": {"name": "r²SCAN", "program": "dft", "known_error": "In our tests on 21 metals, its reflectance near 633 nm missed the measured one by 4 percentage points in the median, but by 19 to 28 in copper, TiN and AuAl₂, and in an earlier test by 38 in VN."}, "notes": ["The spectrum is that of independent particles, without local fields or spin–orbit coupling. The free electrons' damping isn't calculated, but taken as 0.1 eV. The transitions between bands are smeared by 0.1 eV, and their lifetimes, which would smooth peaks and dips, are left out.", "A reflectance is a flat surface's at normal incidence, and the colour is that of its mirror reflection in daylight. They and ε are means over polarisations. The film is free-standing and has that mean ε, and the sunlight is AM1.5G. The sphere is far smaller than the wavelength, and a value for a range is a mean over photon energy. The dip is the lowest clear local minimum from 390 to 750 nm, and its place is only rough.", "The lowest plasmon is taken as the first energy at which ε₁ rises through zero with an ε₂ under 2, or under 5 if that zero is sharp. The strongest peak of energy loss can lie far higher. Over 8 eV ε₁ often grazes zero, so the plasmon can be many eV wide, and another zero could have counted. Its energy hasn't been tested against measurement."], "structure": {"cell": {"a": 4.864, "c": 24.065}, "sites": [["Y", "6c", 0, 0, 0.1223], ["Y", "6c", 0, 0, 0.3734], ["Ru", "3a", 0, 0, 0], ["Pd", "6c", 0, 0, 0.2504]], "relaxed_in": "r²SCAN", "starting_structure": "a calculated one from the Alexandria database"}, "values": {"unscreened_plasma_energy_of_free_electrons_eV": 3.79, "polarisation_of_plasmon_and_onset": "none, as they are those of the mean ε", "lowest_plasmon_eV": 11.61, "interband_onset_eV": null, "reflectance_percent": {"450 nm": 48, "550 nm": 44, "633 nm": 49, "650 nm": 52}, "permittivity_at_633_nm": {"ε1": -2.6, "ε2": 11}, "dip_in_reflectance": {"wavelength_nm": 570, "reflectance_percent": 44}, "interband_ε2": {"0.5 eV": 61, "0.75 eV": 54, "1 eV": 35, "1.25 eV": 22, "1.5 eV": 18, "2 eV": 10, "3 eV": 7.7, "5 eV": 8.1}, "plasmonic_quality_−ε1/ε2_at_633_nm": 0.24, "colour_CIELAB": {"L*": 73, "a*": 2, "b*": -1, "C*": 2}, "sunlight_absorbed_by_an_opaque_piece_percent": 43, "daylight_through_a_10_nm_film_percent": 36, "width_of_hyperbolic_range_eV": 0.0, "absorption_of_a_small_sphere_in_water_um2_per_um3": {"400 to 700 nm": 24, "700 to 1350 nm": 6.8}, "mean_interband_ε2_from_800_to_2500_nm": 37}, "ground_state": {"method": "r²SCAN", "program": "dft", "energy_above_hull_meV_per_atom": 62, "magnetic_order": "none"}, "notes_on_the_results": {"notes": ["The mean ε₁ first rises through zero at 2.13 eV, but with an ε₂ of 11 that is too damped to count as a plasmon. The lowest zero that is sharp, or has little loss, is the plasmon at 11.61 eV.", "Up to 8 eV, the mean ε₂ of the transitions between bands has local peaks of 11 at 4.3 eV and 7.6 at 6.5 eV. It is already over 1 at 0.3 eV, the lowest energy that is looked at, so no onset is given. A clear window, in which it stays under 1 just above the plasmon, is looked for only where the plasmon lies under 5 eV.", "At 633 nm, depending on the polarisation, it reflects 52% across c and 44% along c, a contrast of 9 points by the unrounded values.", "Between 0.5 and 5 eV, a small sphere of it in water absorbs with its most prominent peak at 3.24 eV, where its cross-section for each volume is 37 μm² per μm³ and ε is −0.15 + 7.3i for the polarisation that absorbs most. By 5 eV that cross-section has risen further, to 64. The sphere's plasmon needs ε₁ near −3.5 and a small ε₂.", "From 3.02 eV to 3.27 eV, ε₁ is negative for one polarisation and positive for another, and that is the widest of several such stretches. But to count as hyperbolic it has to be larger in size than ε₂ in both, and no such range is 0.05 eV wide. Within that stretch it comes nearest at 3.08 eV, where ε is −0.65 + 8.1i across c and 0.60 + 6.6i along c."]}, "run_times": {"this_property": ["r²SCAN single point with independent-particle optics (7 atoms, 392 k-points, 131 bands, k·p interpolation between the k-points): 72 s on 4 vCPUs (AMD EPYC)."]}}